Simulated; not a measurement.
{"material": "amorphous Si₈₉Y₁₁ oxide", "family": "silicate glasses and oxynitrides", "design": {"base": "Si", "second": "Y", "second_percent": 11, "third": null, "third_percent": 0, "fourth": null, "fourth_percent": 0, "nitrogen": 0}, "nominal_atomic_percent": {"O": 66.04, "Si": 30.22, "Y": 3.74}, "method": "The learned potential PET-MAD-S 1.6 cooled 6 melts of about 101 atoms (starting temperature 4200 to 4500 K) at 92 to 99 K/ps, with its pressure corrected to DFT's, to 45% of their starting temperature, and then to 300 K in a few ps. r²SCAN+rVV10 then relaxed each glass's atoms and volume at 0 K. Springs kept the hot anions from pairing. So fast a quench leaves more disorder than a real glass has, and the composition may really crystallise or unmix. VASP then calculated the cells in r²SCAN+rVV10 at one k-point, without spin. A cell counts as relaxed if no force is over 0.15 eV/Å. A learned potential proposes how the ions follow a strain or a field, and directions in which it slides are pinned. That can leave one cell's modulus a fifth too high. The moduli are Voigt's averages, an upper bound. Neighbours are counted within 1.32 times the cation's usual distance to its three nearest anions, and their means are over the cations. The mean bond length averages each kind of bond's median. The formation energy is from the elements' crystals and molecules, whose runs had their own cutoff and k-meshes, with no correction. The electrons' responses are plain r²SCAN's. The spectrum is of independent electrons on a finer mesh, with the empty bands raised by HSE06's shift. Tauc's line is fitted where α is 30,000 to 200,000 per cm, and no gap is given where it ends well below the cells' lowest transitions. The index is at 633 nm, from ε∞ in a finite field, with that spectrum's dispersion.", "check_against_measurements": {"summary": "Against measurements on dense films and bulk glasses of oxides and oxynitrides, this method's mean error, and its root-mean-square error in a change, were: density 1% low and 5% (45 cases); Young's modulus 18% low and 21% (29 cases); index 1% high and 3% (34 cases); dielectric constant κ 3% low and 37% (76 cases); Tauc gap 13% low and 23% (31 cases, and 1 with no value). Over amorphous materials of all sorts, they were 1% high and 2% for 50 bond lengths, and 1% high and 13% for 53 coordination numbers. No formation energy or thermal conductivity was compared.", "properties": {"density": {"bar": "met", "least_change_taken_as_resolved": "12%"}, "Young's modulus": {"bar": "missed, with an error in a change of 21% (23% among films), against a bar of 11% and 64% for predicting no change", "least_change_taken_as_resolved": "26%"}, "refractive index": {"bar": "missed, with an error in a change of 4.1% among films, against a bar of 3.5% and 19% for predicting no change", "least_change_taken_as_resolved": "7%"}, "dielectric constant κ": {"bar": "missed, with an error in a change of 37% (45% among films), against a bar of 15% and 90% for predicting no change", "least_change_taken_as_resolved": "45%"}, "Tauc gap": {"bar": "missed, with an error in a change of 23%, against a bar of 9% and 39% for predicting no change", "least_change_taken_as_resolved": "26%"}, "mean bond length": {"bar": "missed, with an error in a change of 2.7% among films, against a bar of 2% and 22% for predicting no change", "least_change_taken_as_resolved": "4%"}, "mean coordination number": {"bar": "missed, with an error in a change of 13% (15% among films), against a bar of 10% and 69% for predicting no change", "least_change_taken_as_resolved": "17%"}}}, "density_g_per_cm3": {"mean": 2.54, "standard_error": 0.049, "cells": 6}, "youngs_modulus_gpa": {"mean": 56.537, "standard_error": 1.3, "cells": 4}, "refractive_index": {"mean": 1.521, "standard_error": 0.01, "cells": 4}, "static_dielectric_constant": {"mean": 5.143, "standard_error": 0.309, "cells": 4}, "tauc_gap_ev": {"mean": 6.632, "standard_error": 0.155, "cells": 4}, "mean_coordination": {"mean": 4.151, "standard_error": 0.021, "cells": 6}, "mean_bond_length_angstrom": {"mean": 1.709, "standard_error": 0.011, "cells": 6}, "formation_energy_ev_per_atom": {"mean": -3.037, "standard_error": 0.006, "cells": 6}, "reuss_lower_bound_on_youngs_modulus_gpa": 46.986, "neighbours": {"O": {"Si": {"number": 1.837, "median_distance_angstrom": 1.619}, "Y": {"number": 0.296, "median_distance_angstrom": 2.268}}, "Si": {"O": {"number": 4.005, "median_distance_angstrom": 1.619}}, "Y": {"O": {"number": 5.364, "median_distance_angstrom": 2.268}}}, "spectrum": {"note": "Near and below the gap it includes the defect states that so fast a quench leaves.", "photon_energy_ev": [5.6, 6.1, 6.6, 7.1, 7.6, 8.1, 8.6, 9.1, 9.6], "epsilon_2": [0.0, 0.003, 0.019, 0.073, 0.187, 0.425, 0.654, 0.873, 1.078]}, "notes_on_the_results": {"remarks": ["Cell 3 gave no elastic constants. They came out unstable, which this method's noise can cause.", "Cell 6 gave no elastic constants.", "HSE06's highest filled and lowest empty levels at Γ, which may be a defect's, lie 5.71, 6.32, 5.89, 5.58 eV apart in the cells. It puts the six levels on each side of the gap 1.19 eV further apart, on average, than r²SCAN does.", "Tauc's line is fitted to the cells' mean r²SCAN spectrum of independent electrons, raised by that much, where α is 30,000 to 200,000 cm⁻¹. α first reaches 10,000 cm⁻¹ at 6.95 eV and 100,000 cm⁻¹ at 8.15 eV.", "The cells' own indices are 1.530, 1.516, 1.543, 1.496, and those cells' mean density is 2.542 g/cm³."]}, "run_times": ["melt and quench on the learned potential PET-MAD-S 1.6 (with VASP's single points, to correct its pressure), 6 runs (98 to 103 atoms): 5,059 to 6,545 s each on 4 vCPUs (AMD EPYC).", "r²SCAN+rVV10 relaxation in VASP, 6 runs (98 to 103 atoms): 278 to 855 s each on 16 vCPUs (AMD EPYC, Intel Xeon).", "r²SCAN response to a field in VASP, 4 runs (100 to 103 atoms): 1,241 to 1,868 s each on 16 vCPUs (AMD EPYC, Intel Xeon).", "r²SCAN+rVV10 force constants in VASP, 4 runs (100 to 103 atoms): 629 to 836 s each on 16 vCPUs (AMD EPYC, Intel Xeon).", "r²SCAN+rVV10 elastic constants in VASP, 5 runs (98 to 103 atoms): 740 to 3,076 s each on 16 vCPUs (AMD EPYC, Intel Xeon).", "HSE06 levels in VASP, 4 runs (100 to 103 atoms): 157 to 246 s each on 16 vCPUs (AMD EPYC, Intel Xeon).", "r²SCAN optical spectrum in VASP, 4 runs (100 to 103 atoms): 540 to 932 s each on 16 vCPUs (AMD EPYC).", "r²SCAN response to a field in VASP (again, by damped steps, as the Born charges had missed their sum rule) (100 atoms): 1,736 s on 16 vCPUs (Intel Xeon).", "r²SCAN+rVV10 elastic constants in VASP, with no result: 735 s on 16 vCPUs (Intel Xeon)."]}